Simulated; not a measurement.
{"material": "amorphous Co₇₈Ta₁₁C₆Mo₅", "nominal_atomic_percent": {"C": 6.0, "Co": 78.0, "Mo": 5.0, "Ta": 11.0}, "how_its_cells_were_made": "The learned potential PET-OMat-S 1.0 cooled 4 melts of about 100 atoms (starting temperature 3800 to 4300 K) at 110 to 120 K/ps, with its pressure corrected to DFT's, to 45% of their starting temperature, and then to 300 K in a few ps. VASP, in r²SCAN at one k-point, with collinear spin from a ferromagnetic start, then relaxed each glass's atoms and volume at 0 K. So fast a quench leaves more disorder than a real glass has, and the composition may really crystallise or unmix.", "cell": "Number 3 of 4. One cell's values scatter about the glass's.", "atoms_in_the_cell": {"C": 6, "Co": 77, "Mo": 5, "Ta": 11}, "structure": {"method": "A learned potential's quench, relaxed in r²SCAN by VASP.", "cubic_cell_side_angstrom": 10.478, "positions_angstrom": {"C": [[5.0, 0.9, 2.67], [7.28, 0.9, 8.58], [2.31, 7.98, 9.8], [0.67, 2.77, 6.56], [5.88, 5.86, 3.74], [4.02, 3.06, 8.11]], "Co": [[5.61, 9.95, 5.24], [3.85, 4.95, 0.75], [0.43, 4.17, 5.25], [8.31, 5.56, 1.35], [5.14, 3.9, 4.33], [3.84, 6.16, 5.58], [1.61, 3.89, 10.09], [6.19, 3.64, 10.36], [0.92, 1.3, 7.79], [0.99, 7.97, 6.79], [1.62, 6.98, 0.91], [4.81, 7.34, 1.85], [9.19, 0.44, 8.56], [7.56, 3.23, 1.79], [5.14, 9.28, 0.68], [2.74, 9.11, 1.08], [3.31, 8.45, 5.6], [3.96, 5.55, 3.24], [1.05, 2.73, 3.43], [8.81, 6.19, 9.33], [5.21, 7.68, 4.19], [10.16, 2.34, 9.52], [6.79, 3.12, 5.89], [4.92, 3.11, 1.97], [2.37, 3.29, 7.19], [3.35, 1.26, 8.31], [5.6, 8.32, 9.12], [5.03, 6.13, 8.02], [2.81, 4.02, 4.87], [5.99, 5.24, 1.88], [5.55, 0.47, 9.47], [7.95, 1.76, 10.24], [3.34, 4.84, 8.85], [10.41, 5.21, 0.43], [3.43, 9.6, 9.38], [5.34, 7.93, 6.65], [3.18, 7.64, 7.89], [3.55, 2.06, 3.53], [10.15, 6.8, 2.5], [6.24, 1.74, 3.83], [1.42, 9.36, 4.61], [9.69, 4.54, 3.09], [2.71, 7.53, 3.1], [8.2, 0.95, 2.16], [7.19, 9.53, 7.86], [9.67, 7.83, 0.36], [7.39, 7.01, 3.2], [6.25, 5.91, 9.97], [9.04, 6.13, 4.64], [2.31, 10.02, 6.99], [7.13, 0.92, 6.51], [4.69, 9.99, 7.4], [2.57, 2.83, 1.51], [10.07, 0.07, 0.74], [7.09, 7.54, 0.89], [6.15, 1.29, 1.17], [8.72, 2.54, 3.98], [3.9, 7.05, 10.18], [5.83, 2.39, 8.17], [9.48, 1.95, 6.09], [9.6, 6.45, 6.83], [9.71, 8.37, 4.34], [1.75, 0.69, 2.26], [7.24, 7.11, 7.97], [7.11, 4.66, 8.0], [7.4, 4.47, 3.75], [0.76, 8.85, 2.22], [4.72, 4.2, 6.76], [8.04, 0.14, 4.57], [8.46, 4.04, 9.98], [8.2, 2.64, 7.97], [8.79, 8.96, 2.3], [4.09, 2.74, 10.06], [9.24, 8.32, 8.26], [3.89, 0.77, 1.02], [1.99, 5.61, 6.95], [8.67, 4.37, 6.06]], "Mo": [[1.76, 1.22, 10.27], [1.73, 1.38, 5.31], [6.52, 5.81, 5.71], [0.9, 6.61, 8.98], [10.36, 4.14, 7.97]], "Ta": [[4.44, 1.76, 5.93], [0.8, 9.43, 9.23], [6.45, 9.58, 2.81], [1.65, 4.94, 2.38], [3.62, 9.92, 3.48], [7.8, 9.68, 10.36], [7.6, 8.34, 5.57], [1.15, 6.61, 4.74], [10.21, 0.41, 3.53], [10.04, 9.98, 6.4], [10.12, 2.65, 1.4]]}}, "density": {"method": "The volume that VASP's r²SCAN gave after the learned potential's quench.", "known_error": "Against 31 measured amorphous metals it was 3% high on average, and its root-mean-square error in a change was 9%.", "g_per_cm3": 10.2}}